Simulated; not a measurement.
{"formula": "Sc4P2SeS", "space_group": "I-4m2", "property": "plasma frequency and Fermi velocity", "method": {"name": "r²SCAN", "program": "The DFT code and BoltzTraP2 26.3.1", "known_error": "In our tests on 28 metals, its plasma frequencies missed the measured ones by 13% in the median and were mostly too high, most of all in the magnets Fe and FeSn, at 1.7 and 2.6 times the measured."}, "notes": ["BoltzTraP2 interpolated the bands from 153 irreducible k-points. The sums over the Fermi surface are at 300 K, without spin–orbit coupling. The plasma frequency is Drude's, unscreened. All electrons are taken to have one mean free path λ, which isn't calculated. Correlations that make electrons heavier are left out."], "values": {"plasma_frequency_eV": 4.41, "rms_fermi_velocity_1e5_m_per_s": 6.16, "resistivity_times_mean_free_path_1e-16_ohm_m2": 16.3, "lowest_plasma_frequency_eV": 3.5, "highest_plasma_frequency_eV": 4.8, "resistivity_times_mean_free_path_along_best_axis_1e-16_ohm_m2": 14.1, "resistivity_times_mean_free_path_along_worst_axis_1e-16_ohm_m2": 23.8}, "structure": {"cell": {"a": 5.318, "c": 10.705}, "sites": [["Sc", "4e", 0, 0, 0.2395], ["Sc", "4f", 0, 0.5, 0.0069], ["P", "2a", 0, 0, 0], ["P", "2c", 0, 0.5, 0.25], ["Se", "2b", 0, 0, 0.5], ["S", "2d", 0, 0.5, 0.75]], "relaxed_in": "r²SCAN", "starting_structure": "a calculated one from the Alexandria database"}, "ground_state": {"method": "r²SCAN", "program": "dft", "energy_above_hull_meV_per_atom": 21, "magnetic_order": "none"}, "notes_on_the_results": {"notes": ["The plasma frequency is 4.80 eV in the ab plane and 3.50 along c, with a root mean square of 4.41. On their own k-mesh, these sums have 0.37 states per eV and atom at the Fermi level.", "The resistivity times λ is 14.1 × 10⁻¹⁶ Ω m² in the ab plane and 23.8 along c, with a harmonic mean of 16.3."]}, "run_times": {"this_property": ["r²SCAN single point with band energies, 2 runs (8 atoms, 288 k-points): 18 s (bands at 50 k-points) and 21 s (bands at 153 k-points) on 4 vCPUs (AMD EPYC).", "r²SCAN single point with band energies (8 atoms, 288 k-points, bands at 320 k-points): 15 s on 16 vCPUs (AMD EPYC).", "BoltzTraP2, band interpolation and Boltzmann transport, 2 runs (8 atoms, 4 bands): 6 s (153 irreducible k-points) and 9 s (50 irreducible k-points) on 4 vCPUs (Intel Xeon).", "Together these used 7.6 vCPU-minutes."]}}